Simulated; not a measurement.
{"formula": "PtSi", "space_group": "Pnma", "property": "surface energy and work function", "of": {"face": "(1 0 0)", "termination": "Si, with 2 Pt at 1.00 Å beneath it as cut"}, "method": {"name": "r²SCAN on a slab", "program": "dft", "known_error": "In our r²SCAN tests, work functions were 0.2 eV too low on average and up to 0.7 (37 faces of 16 crystals), and five elements' mean surface energies within 21% of measurement; compounds' are untested."}, "notes": ["The surface stress is rough: in our test on one face of a metal, it went from 0.8 to 1.9 N/m with the mesh and the thickness.", "The cut breaks 27.9 Pt–Si (2.42 to 2.66 Å) and 9.3 Pt–Pt (2.89 Å) bonds per nm², for the two new faces together.", "The slab is bare and stoichiometric. A learned potential (PET-OMat) chose its cut and starting positions, from which r²SCAN relaxed it, with its middle held. A reconstruction may have been missed, and no other thickness was tried.", "The values leave out spin–orbit coupling."], "structure": {"cell": {"a": 5.614, "b": 3.609, "c": 5.955}, "sites": [["Pt", "4c", 0.0065, 0.25, 0.194], ["Si", "4c", 0.3219, 0.25, 0.9176]], "relaxed_in": "r²SCAN", "starting_structure": "a measured one from the Crystallography Open Database", "slab": {"atoms": 24, "thickness_A": 16.8, "surface_cell": {"a": 3.61, "b": 5.96, "gamma": 90.0}}}, "values": {"surface_energy_J_per_m2": 1.6, "work_function_eV": 5.08, "tensile_surface_stress_averaged_over_directions_N_per_m": 3.0, "outer_atoms_move_out_from_slab_middle_A": {"Si": -0.08}}, "measured": ["Measured on PtSi (Pnma): work function 4.97 eV.", "Measured on PtSi (Pnma): work function 5.4 eV (approximate mid-value of reported values)."], "ground_state": {"method": "r²SCAN", "program": "dft", "energy_above_hull_meV_per_atom": 0, "magnetic_order": "none"}, "run_times": {"this_property": ["The learned potential PET-OMat, first guess at the structure, which DFT may not use (8 atoms): 10 s on 4 vCPUs (Intel Xeon).", "The learned potential PET-OMat, screening and relaxations of candidate slabs, 3 runs (at most 112 atoms): from 29 s (1 face) to 2.4 min (13 faces) on 16 vCPUs, summing to 3.7 min.", "r²SCAN relaxation in a fixed cell, 3 runs (cell with vacuum): from 2.4 min (24 atoms, 70 k-points, 6 steps) to 4.9 min (24 atoms, 70 k-points, 7 steps) on 16 vCPUs, summing to 10 min.", "r²SCAN single point, 5 runs: from 6 s (8 atoms, 1,650 k-points) to 57 s (32 atoms, 80 k-points, cell with vacuum) on 16 vCPUs, summing to 2.6 min.", "r²SCAN single point (8 atoms, 1,680 k-points): 1.9 min on 4 vCPUs (Intel Xeon Platinum 8259CL).", "Together these used 4.6 vCPU-hours.", "These runs were for 3 cuts of its faces together."]}}